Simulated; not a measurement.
{"material": "amorphous Sb₅₅Ge₁₀Te₂₆Se₉", "nominal_atomic_percent": {"Ge": 10.0, "Sb": 55.0, "Se": 9.0, "Te": 26.0}, "how_its_cells_were_made": "A learned potential (a NEP) cooled 6 melts of about 100 atoms (starting temperature 1200 K) at 0.7 to 2.1 K/ps, under 0.3 GPa, and another, PET-MAD, annealed them. VASP, in r²SCAN+rVV10 without spin, then relaxed each glass's atoms and volume at 0 K. The melts were cooled under a load, which was chosen to bring six trial glasses near their measured densities. So fast a quench leaves more disorder than a real glass has, and the composition may really crystallise or unmix.", "cell": "Number 1 of 6. One cell's values scatter about the glass's.", "atoms_in_the_cell": {"Ge": 10, "Sb": 54, "Se": 9, "Te": 26}, "structure": {"method": "A learned potential's quench, last relaxed in r²SCAN+rVV10 by our DFT code.", "cubic_cell_side_angstrom": 14.708, "positions_angstrom": {"Ge": [[10.14, 7.0, 9.67], [5.89, 7.33, 12.67], [3.9, 2.35, 14.47], [13.48, 4.8, 10.42], [9.89, 2.54, 14.47], [13.69, 12.46, 3.38], [7.91, 6.2, 9.01], [8.32, 1.26, 7.45], [4.86, 13.42, 6.86], [3.25, 4.68, 13.7]], "Sb": [[0.6, 10.47, 6.22], [5.74, 2.76, 8.3], [10.81, 6.57, 14.55], [11.75, 11.81, 13.12], [11.54, 4.22, 1.39], [11.29, 10.43, 5.11], [13.43, 8.39, 11.31], [6.54, 11.54, 8.09], [12.63, 14.25, 7.07], [9.51, 8.63, 3.51], [1.84, 1.4, 7.96], [2.1, 2.28, 3.71], [7.98, 5.64, 13.2], [2.85, 8.1, 5.23], [0.48, 6.37, 2.35], [5.54, 5.56, 2.63], [10.6, 2.88, 9.64], [7.91, 9.53, 14.33], [14.5, 0.61, 1.4], [6.75, 14.26, 0.67], [14.57, 4.87, 5.96], [3.05, 12.54, 2.85], [3.98, 13.94, 10.78], [13.82, 9.85, 3.8], [1.1, 10.62, 14.04], [7.27, 8.81, 5.39], [12.24, 14.36, 11.86], [7.34, 3.44, 0.18], [8.42, 2.33, 3.69], [14.45, 8.06, 14.04], [11.76, 7.77, 6.05], [5.19, 8.27, 3.49], [3.55, 9.2, 13.09], [10.59, 8.49, 11.92], [8.49, 12.51, 6.13], [2.31, 5.29, 4.37], [11.62, 13.85, 4.42], [8.93, 13.22, 13.75], [0.65, 4.62, 13.12], [9.57, 10.88, 1.71], [2.54, 9.14, 9.24], [8.31, 6.22, 6.23], [0.76, 1.87, 12.19], [7.53, 11.48, 11.95], [4.08, 4.91, 7.06], [4.52, 7.83, 7.54], [9.63, 0.85, 12.23], [8.13, 6.97, 1.1], [12.55, 1.68, 3.38], [3.63, 2.05, 10.15], [5.47, 10.4, 0.98], [2.1, 7.25, 11.39], [10.2, 11.1, 10.76], [13.07, 1.6, 13.82]], "Se": [[9.38, 4.67, 2.8], [7.24, 0.03, 5.51], [6.44, 4.68, 5.22], [3.73, 6.44, 0.5], [13.63, 12.88, 1.03], [13.01, 5.79, 3.59], [2.38, 0.63, 13.9], [14.44, 2.27, 5.44], [4.04, 10.56, 10.87]], "Te": [[12.24, 8.8, 0.92], [4.66, 2.16, 2.26], [4.88, 12.64, 14.0], [0.61, 3.81, 1.15], [10.06, 13.79, 8.25], [1.53, 4.55, 8.45], [1.04, 13.61, 4.54], [3.82, 1.55, 5.86], [14.29, 8.08, 7.46], [7.22, 12.1, 2.78], [14.03, 11.13, 11.34], [2.02, 10.02, 2.07], [4.35, 5.46, 11.38], [4.38, 11.43, 5.09], [11.13, 4.45, 11.94], [9.95, 0.7, 1.79], [6.03, 1.66, 13.05], [6.73, 8.2, 10.23], [11.73, 5.31, 8.31], [2.55, 13.1, 8.48], [7.45, 3.93, 10.26], [13.07, 11.55, 7.7], [13.43, 2.19, 9.62], [6.75, 13.73, 9.94], [10.14, 2.58, 5.88], [9.94, 8.95, 7.9]]}}, "density": {"method": "The volume that VASP's r²SCAN+rVV10 gave after the learned potential's quench.", "known_error": "It was about 4% under the measured density in 32 chalcogenide glasses and films.", "g_per_cm3": 5.91}, "thermal_conductivity": {"method": "Calculated by the harmonic theory of Allen and Feldman, in r²SCAN+rVV10 without spin, by our plane-wave PAW DFT code. That relaxed the cell's atoms again at its volume, to 0.003 eV/Å, and found its force constants by perturbation theory, at 300 eV and Γ. They were interpolated to 4×4×4 wavevectors. The long-ranged forces of the Born charges are left out in this cell, where the filled and empty levels at that k-point, which may be a defect's, lie within 0.5 eV, and the levels there are smeared by 0.05 eV. A mode's diffusivity sums its couplings to the others by the heat flux, and we gave that sum's delta function a Gaussian's standard deviation of 0.29 meV, which is four spacings of the lower half of the modes. The modes have Bose–Einstein statistics, and the structure is frozen at every temperature. Anharmonicity, the long free paths of sound waves, any electrons' heat and a film's interfaces are left out.", "known_error": "It usually reads low, and it failed its check on changes. For about 35 chalcogenide glasses and films at room temperature, it gave a median of about 0.75 of the measured value, and 0.6 to 1.15 for eight in ten. Most bulk selenides read about 0.7, as did Ge₂Sb₂Te₅, the best-measured film, while one laboratory's films and two Te-rich glasses mostly read high. It followed the changes among bulk Ge–Ga–Se glasses, but among like tellurides it did worse than assuming none. Other temperatures are unchecked, and many such glasses soften or crystallise below 600 K.", "at_300_k_w_per_m_k": 0.163, "along_x_y_and_z_at_300_k_w_per_m_k": [0.171, 0.152, 0.166], "by_temperature_w_per_m_k": {"100 K": 0.153, "150 K": 0.159, "200 K": 0.161, "250 K": 0.162, "300 K": 0.163, "400 K": 0.164, "500 K": 0.164, "600 K": 0.164}}, "notes_on_the_results": {"remarks": ["5 of the 6 melts showed Bragg peaks at first, and ended amorphous only when cooled again, faster."]}, "run_times": ["r²SCAN+rVV10 relaxation, perturbation theory and Allen–Feldman sums in our DFT code (99 atoms): 1,096 s on 16 vCPUs (AMD EPYC)."]}